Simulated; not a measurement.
{"formula": "Sr3BN3", "space_group": "P4/mmm", "property": "point defect", "of": {"defect": "O on N's site", "site": ["N", "1c", 0.5, 0.5, 0]}, "method": {"name": "HSE06 supercell at one k-point, with the atoms held where r²SCAN left them after a search in PBEsol, and corrected for its size", "program": "VASP 6.6.1, with our DFT code for the band gap and the permittivities, and pydefect 0.10.1 for the correction"}, "notes": ["Charges from +1 to −1 were calculated, in a supercell of 56 atoms whose images lie 10.8 Å apart. There, at one mean-value k-point, away from Γ, VASP relaxed eleven defect structures with PBEsol, and then, with r²SCAN, the best at each charge that the defect held. A relaxation stops, often at its first step in the second functional, once it is predicted to gain under 4 meV more in the first or 8 meV in the second, and that gain is counted. One that runs out of steps may have up to 50 meV left. The size correction (after Kumagai and Oba) uses a static permittivity of 17 to 21 by axis. Of two sites it is on the one that is lowest at a charge of +1, by 2.24 eV in PBEsol. Its other charges were started only there, and on another site its levels may differ.", "Only the nearest neighbours are listed, so longer bonds may be left out.", "A shallow level's depth isn't the hybrid's own, since the model takes its mass and permittivity from the study in r²SCAN."], "caution": "Some of these results are doubtful; see the notes after them.", "values": {"host_band_gap_eV": 1.33, "stable_charges": [1, 0], "transition_levels": [{"charges": "+1/0", "above_valence_band_eV": 1.31, "below_conduction_band_eV": 0.01, "kind": "shallow donor"}]}, "structure": {"cell": {"a": 3.825, "c": 8.395}, "sites": [["Sr", "1a", 0, 0, 0], ["Sr", "2h", 0.5, 0.5, 0.2858], ["B", "1b", 0, 0, 0.5], ["N", "1c", 0.5, 0.5, 0], ["N", "2g", 0, 0, 0.3392]], "relaxed_in": "r²SCAN", "starting_structure": "a calculated one from the Open Quantum Materials Database"}, "ground_state": {"method": "r²SCAN", "program": "our DFT code", "energy_above_hull_meV_per_atom": 0, "magnetic_order": "none"}, "notes_on_the_results": {"notes": ["VASP then ran HSE06 on two of the defect's structures and on the perfect cell, with the atoms held. Those are the states that were stable in r²SCAN or might become so, and the hybrid hasn't tested any other charge. The valence-band top is the perfect cell's highest level, moved by r²SCAN's step from its k-point to the true top, and the gap of 1.3 eV is HSE06's by our DFT code.", "As the Fermi level rises through the gap, the defect's charge goes from +1 to 0. (+1/0) is shallow: no deeper state of its electron was found, and a hydrogen-like model with a calculated band mass of 0.33 free-electron masses binds it by roughly 0.012 eV. No negative state was found to be stable in the gap.", "Counting from the valence-band top, the study from r²SCAN's energies, in the same gap, has (+1/0) shallow, about 0.012 eV from the conduction-band bottom by a hydrogen-like model.", "At a charge of +1, it has 6 Sr at 2.37 to 2.76 Å, where N had 6 Sr at 2.40 to 2.70 Å.", "In HSE06 some of the charge is in a band at a charge of 0, so that state is left out.", "At a charge of −1 the extra electrons spread widely from each of the search's usual starting structures that settled in PBEsol, whose conduction band lies too low. So four distorted starting structures were relaxed again at a k-point where that band lies 0.32 eV higher. None gave a settled structure with those electrons localised in the gap. A DX centre isn't ruled out.", "These further numbers aren't settled. A state at a charge of 0 isn't counted, since some of the charge is in a band. If it is counted, then by HSE06's own states, at +1 and 0, (+1/0) lies 0.49 eV inside the conduction band. The energy of so spread an electron depends on the cell. At its one k-point, the perfect crystal's lowest empty level lies 0.73 eV above the conduction-band bottom, and the electron gains up to 0.13 eV by exchange with itself.", "The remaining notes are on the crystal's structure and ground state.", "At its size, the gap in r²SCAN is typically 20 to 40% too narrow, by our tests, and can be under half the real one."], "on_the_method": {"known_error": "Twenty donors' levels were 0.13 eV from measured ones on average, but the eight deeper than 0.1 eV were 0.3 off and the worst 1.2."}}, "run_times": {"this_property": ["Our DFT code, r²SCAN single point (7 atoms, 72 k-points): 6 s on 4 vCPUs (Intel Xeon).", "Our DFT code, HSE06 single point (7 atoms, 128 k-points): 18 s on 16 vCPUs (Intel Xeon).", "Our DFT code, r²SCAN single point with band energies (7 atoms, 144 k-points, bands at 4 k-points): 8 s on 4 vCPUs (Intel Xeon).", "Our DFT code, r²SCAN DFPT Γ-point phonons, permittivity and Born charges with their ground state (7 atoms, 192 k-points, 605-point k-mesh for the density and further k-points of its own for the field's response): 23 s on 16 vCPUs (AMD EPYC).", "pydefect, finite-size charge corrections, 11 runs: 2 to 3 s each on 4 vCPUs, summing to 26 s.", "Its runs, timed or not, include those on the perfect crystal, and the semilocal search for the defect's structures."]}}